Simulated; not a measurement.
{"formula": "ZnMnO(PO4)", "space_group": "C2/c", "property": "band gap and magnetic moments under pressure", "method": {"name": "r²SCAN+U (U = 1.7 eV on Mn), from cells of slightly less and more volume with the shape and atoms relaxed, at 0 K", "program": "dft", "known_error": "In our tests of r²SCAN on nine mostly stiff crystals without moments, the gap's dE/d ln V was on average 1.0 eV from the measured one and its dE/dP 7 meV per GPa, though a soft crystal's error per GPa can be many times that, and those tests say nothing of a magnet's slopes."}, "notes": ["The remaining notes are on the crystal's structure and ground state.", "In our tests on oxides, the gap in r²SCAN with a U missed measured ones by 0.5 eV on average, and was about as often too wide as too narrow.", "r²SCAN+U can choose the wrong magnetic order, or give one to a crystal that really has none."], "caution": "Some of these results are doubtful; see the notes after them.", "structure": {"cell": {"a": 7.172, "b": 8.32, "c": 6.834, "beta": 117.61}, "sites": [["Zn", "4e", 0, 0.3109, 0.25], ["Mn", "4a", 0, 0, 0], ["P", "4e", 0, 0.6339, 0.25], ["O", "4e", 0, 0.0851, 0.25], ["O", "8f", 0.0171, 0.2617, 0.5751], ["O", "8f", 0.1847, 0.4898, 0.8542]], "relaxed_in": "r²SCAN+U (U = 1.7 eV on Mn)", "starting_structure": "a calculated one from the Materials Project"}, "values": {"gap_slope_with_pressure_meV_per_GPa": 44.7, "gap_slope_with_log_volume_eV": -6.3, "least_direct_gap_slope_with_log_volume_eV": -6.3, "log_moment_slope_with_log_volume": 0.17, "hydrostatic_bulk_modulus_GPa": 141}, "ground_state": {"method": "r²SCAN+U", "program": "dft", "energy_above_hull_meV_per_atom": 25, "band_gap_eV": 1.3, "magnetic_order": "antiferromagnetic"}, "notes_on_the_results": {"notes": ["With 2% less and more volume (steps of 0.02 in ln V), and the shape and atoms relaxed, in the same magnetic order, the pressure changes by +3.00 and −2.64 GPa, which is a bulk modulus of 141 GPa. Each 1% of volume changes a by 0.60%, b by 0.08% and c by 0.35%, and the angles too.", "The r²SCAN+U gap changes by +127 meV when squeezed and by −125 meV when stretched, so dE/d ln V is −6.30 eV and dE/dP is 44.7 meV per GPa.", "The gap stays direct, so the least direct gap has nearly the same slope.", "The integral of the spin density's size, which is 0.52 μB per atom, changes by −0.34% when squeezed and by +0.36% when stretched, so d ln m/d ln V is 0.17.", "Its elastic constants didn't settle whether the structure is mechanically stable, and these results are for it with its symmetry kept."]}, "run_times": {"this_property": ["r²SCAN+U relaxation in a fixed cell, 9 runs (32 atoms, 120 k-points, spin-polarised): from 36 s (2 steps) to 66 s (5 steps) on 16 vCPUs (AMD EPYC), summing to 7.7 min.", "r²SCAN+U single point with band energies, 3 runs (32 atoms, 120 k-points, bands at 55 k-points, spin-polarised): 36 to 50 s each on 16 vCPUs (AMD EPYC), summing to 2.2 min.", "Together these used 2.6 vCPU-hours."]}}